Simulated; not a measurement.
{"formula": "Nb2InC", "space_group": "P6_3/mmc", "property": "relaxed structure and formation energy", "method": {"name": "r²SCAN", "program": "dft", "known_error": "On alloys and other crystals with few anions or none in our tests, it missed measured formation enthalpies by 0.05 eV per atom and volumes by 1.5% on average. Its competing phases and elements may have used any of our builds. Put on one zero, their energies agreed within 0.13 meV per atom in nine of ten, but about one magnetic run in fifty ended in another state."}, "notes": ["A learned potential took the relaxation's first steps, and DFT finished it. No distortion of lower symmetry was looked for, except any that an order of spins or orbitals brings, so the crystal may be unstable against one.", "The hull is built from a list of measured and predicted phases of these elements, in the same method. Most of those were relaxed by a learned potential and then loosely by DFT, which in a few left the potential's cell as it was.", "In our tests the cohesive energies of 22 transition metals missed by 0.4 eV per atom on average, and a compound carries its elements' errors in proportion.", "The states at the Fermi level are averaged over about 0.1 eV.", "Our list of phases has no other structure of this formula, so none was compared."], "structure": {"cell": {"a": 3.179, "c": 14.454}, "sites": [["Nb", "4f", "1/3", "2/3", 0.5826], ["In", "2c", "1/3", "2/3", 0.25], ["C", "2a", 0, 0, 0]], "relaxed_in": "r²SCAN", "before_relaxation": {"source": "a calculated one from the Materials Project", "space_group": "P6_3/mmc", "cell": {"a": 3.194, "c": 14.454}, "sites": [["Nb", "4f", "1/3", "2/3", 0.5833], ["In", "2c", "1/3", "2/3", 0.25], ["C", "2a", 0, 0, 0]]}}, "values": {"formation_energy_eV_per_atom": -0.525, "energy_above_hull_meV_per_atom": 0, "cohesive_energy_eV_per_atom": 6.24, "band_gap_eV": 0.0, "states_at_fermi_level_per_eV_per_atom": 0.42, "unenhanced_sommerfeld_coefficient_mJ_per_K2_per_mol_of_atoms": 1.0, "density_g_per_cm3": 8.21, "volume_Å3_per_atom": 15.81, "magnetic_order": "none", "dimensions_of_bonding": 3, "is_polar": false, "nearest_neighbours_Å": {"Nb–C": 2.19, "Nb–In": 3.04}, "neighbours": {"Nb": "3 C at 2.19 Å, 9 Nb (3 at 3.01 and 6 at 3.18 Å) and 3 In at 3.04 Å", "In": "6 Nb at 3.04 Å and 6 In at 3.18 Å [anticuboctahedron]", "C": "6 Nb at 2.19 Å [CNb₆ octahedron, angles 87 to 93°]"}, "lowest_mixture_of_other_formulas": [{"formula": "Nb3InC2", "space_group": "P6_3/mmc", "share_of_atoms": 0.429, "formation_energy_eV_per_atom": -0.591, "structure_is_by_analogy": true}, {"formula": "Nb2C", "space_group": "Pnma", "share_of_atoms": 0.321, "formation_energy_eV_per_atom": -0.591, "structure_is_from": "the Materials Project"}, {"formula": "Nb2In5", "space_group": "P4/mbm", "share_of_atoms": 0.25, "formation_energy_eV_per_atom": -0.135, "structure_is_by_analogy": true}], "energy_above_that_mixture_meV_per_atom": -48}, "measured": ["Measured: Sommerfeld coefficient 3.15 mJ/(K²·mol of atoms) (polycrystal, low-temperature heat capacity).", "Measured: band gap 0 eV (a metal, no gap).", "Measured: density 8.29 g/cm³ (X-ray diffraction).", "Measured: density 8.3 g/cm³ (theoretical density from lattice parameters)."], "notes_on_the_results": {"notes": ["Through its 3 C, Nb shares edges with 3 Nb, and corners with 9 Nb (Nb–C–Nb 93 to 180°). That count leaves out In.", "The formation energy is relative to bcc Nb, tetragonal In and graphite.", "The relaxed crystal is itself among the listed phases, one from the Materials Project, and the Materials Project or the COD lists a sample in its space group.", "No lower state came from starting with parallel spins."]}, "run_times": {"relaxation_and_ground_state": ["r²SCAN single point, 5 runs (8 atoms): from 3 s (363 k-points, light settings) to 22 s (363 k-points, spin-polarised, light settings) on 4 vCPUs, summing to 46 s.", "r²SCAN relaxation, 2 runs (8 atoms, 4 steps): 9 s (432 k-points) and 17 s (1,024 k-points) on 4 vCPUs (Intel Xeon 6975P-C).", "r²SCAN single point with band energies (8 atoms, 432 k-points, bands at 164 k-points): 9 s on 4 vCPUs (Intel Xeon 6975P-C).", "Together these used 5.4 vCPU-minutes."]}}